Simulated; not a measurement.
{"formula": "Ba3Sb2O", "space_group": "Pbam", "property": "Seebeck coefficient against doping and temperature", "of": {"carriers": "holes"}, "method": {"name": "Boltzmann equation at a constant relaxation time, on r²SCAN's bands with spin–orbit coupling and without rVV10", "program": "The DFT code and BoltzTraP2 26.3.1", "known_error": "In our tests on 18 doped crystals with gaps under 1 eV in r²SCAN, it missed 76 measured coefficients by 24 μV/K in the median, and nine in ten by under 100. Our checks add no k-points between the lines that a note describes, so a value can occasionally be off by several times what they show, above all where many bands cross near an edge, as in a supercell."}, "notes": ["Each mass is that of one parabolic band with as many holes and the same conductivity or Seebeck coefficient. Those are of the holes alone, and count the undoped crystal's own among them.", "The values without an axis are for grains of all orientations side by side.", "While one sign of carrier conducts, the coefficient depends on how the relaxation time changes with energy, and not on its length. The second set of values has scattering in proportion to the density of states, which in doped crystals missed measurements by more, nearly always falling short, and sometimes had the wrong sign.", "The highest power factor is sought among the dopings of 10¹⁷ to 10²¹ per cm³ that give the coefficient the carriers' own sign, and leave the Fermi level within 0.5 eV of the gap.", "Doping only moves the Fermi level in the static crystal's bands, which is crude at 10²¹ per cm³. Phonon drag and polarons are left out, and whether the crystal can be so doped or so heated isn't calculated.", "The remaining notes are on the crystal's structure and ground state.", "Without spin–orbit coupling, a narrow gap in r²SCAN+rVV10 of a compound of Sb, Te, Hg or Tl can be too wide as well as too narrow."], "caution": "Some of these results are doubtful; see the notes after them.", "structure": {"cell": {"a": 12.45, "b": 12.689, "c": 5.087}, "sites": [["Ba", "4g", 0.0289, 0.1734, 0], ["Ba", "4g", 0.1812, 0.5157, 0], ["Ba", "4h", 0.2445, 0.7391, 0.5], ["Sb", "4h", 0.0121, 0.3879, 0.5], ["Sb", "4h", 0.1121, 0.9785, 0.5], ["O", "4g", 0.2299, 0.1942, 0]], "relaxed_in": "r²SCAN+rVV10", "starting_structure": "a measured one from the Crystallography Open Database"}, "values": {"net_doping_per_cm3": [1e+18, 1e+19, 1e+20, 1e+21], "seebeck_coefficient_microvolt_per_K": {"300 K": [541, 346, 172, 40], "600 K": [435, 443, 253, 87], "900 K": [-47, 224, 296, 122]}, "seebeck_coefficient_with_scattering_by_density_of_states_microvolt_per_K": {"300 K": [443, 251, 96, 31], "600 K": [422, 370, 189, 49], "900 K": [11, 227, 238, 74]}, "seebeck_coefficient_by_axis_microvolt_per_K": {"a": {"300 K": [514, 319, 141, 39], "600 K": [437, 413, 224, 86], "900 K": [-115, 173, 277, 122]}, "b": {"300 K": [528, 333, 150, 59], "600 K": [146, 425, 244, 114], "900 K": [-294, -26, 296, 150]}, "c": {"300 K": [563, 368, 196, 36], "600 K": [570, 460, 266, 79], "900 K": [234, 379, 302, 114]}}, "conductivity_over_relaxation_time_1e18_per_ohm_m_s": {"300 K": [0.028, 0.27, 2.5, 16], "600 K": [0.028, 0.21, 2.0, 15], "900 K": [0.25, 0.29, 1.7, 14]}, "conductivity_over_relaxation_time_by_axis_1e18_per_ohm_m_s": {"a": {"300 K": [0.024, 0.24, 2.0, 7.4], "600 K": [0.018, 0.14, 1.3, 7.6], "900 K": [0.16, 0.18, 1.0, 7.2]}, "b": {"300 K": [0.018, 0.18, 1.6, 7.4], "600 K": [0.021, 0.12, 1.1, 8.2], "900 K": [0.29, 0.24, 0.98, 8.2]}, "c": {"300 K": [0.041, 0.41, 4.0, 34], "600 K": [0.044, 0.37, 3.6, 30], "900 K": [0.29, 0.45, 3.1, 26]}}, "undoped_seebeck_coefficient_microvolt_per_K": {"300 K": -234, "600 K": -132, "900 K": -84}, "undoped_seebeck_coefficient_with_scattering_by_density_of_states_microvolt_per_K": {"300 K": 149, "600 K": -27, "900 K": -22}, "undoped_seebeck_coefficient_by_axis_microvolt_per_K": {"a": {"300 K": 196, "600 K": -94, "900 K": -152}, "b": {"300 K": -800, "600 K": -461, "900 K": -316}, "c": {"300 K": 325, "600 K": 241, "900 K": 203}}, "undoped_conductivity_over_relaxation_time_1e18_per_ohm_m_s": {"300 K": 1.5e-05, "600 K": 0.019, "900 K": 0.25}, "undoped_conductivity_over_relaxation_time_by_axis_1e18_per_ohm_m_s": {"a": {"300 K": 9.2e-06, "600 K": 0.012, "900 K": 0.16}, "b": {"300 K": 2.1e-05, "600 K": 0.025, "900 K": 0.3}, "c": {"300 K": 1.4e-05, "600 K": 0.021, "900 K": 0.28}}, "undoped_carriers_of_each_sign_per_cm3": {"300 K": 220000000000000.0, "600 K": 3.7e+17, "900 K": 6.1e+18}, "fermi_level_below_the_valence_band_top_eV": {"300 K": [-0.09, -0.03, 0.05, 0.19], "600 K": [-0.25, -0.13, -0.01, 0.18], "900 K": [-0.29, -0.24, -0.08, 0.15]}, "conductivity_mass_in_electron_masses": {"300 K": [1.0, 1.0, 1.1, 1.7], "600 K": [1.3, 1.3, 1.4, 1.9], "900 K": [1.6, 1.6, 1.7, 2.1]}, "seebeck_mass_in_electron_masses": {"300 K": [1.4, 1.5, 1.6, 1.3], "600 K": [1.6, 1.6, 1.6, 1.5], "900 K": [1.6, 1.6, 1.6, 1.5]}, "highest_power_factor_over_relaxation_time_1e10_W_per_m_K2_s": {"300 K": 7.7, "600 K": 16, "900 K": 23}, "doping_at_that_power_factor_per_cm3": {"300 K": 2e+20, "600 K": 3e+20, "900 K": 5e+20}, "seebeck_coefficient_at_that_power_factor_microvolt_per_K": {"300 K": 138, "600 K": 167, "900 K": 172}, "gap_of_these_bands_eV": 0.64}, "ground_state": {"method": "r²SCAN+rVV10", "program": "dft", "energy_above_hull_meV_per_atom": 0, "magnetic_order": "none"}, "notes_on_the_results": {"notes": ["The undoped crystal's own electrons and holes change the coefficient by 10 μV/K or more up to 10¹⁸ per cm³ at 600 K and up to 10¹⁹ at 900 K, and the second set's often at heavier doping and lower temperature too. Those values, of which some even have their sign reversed, hang on the gap, and on giving electrons and holes the same relaxation time. r²SCAN usually makes a gap too narrow. HSE06 gives these bands a gap of 0.90 eV.", "The bands have a gap of 0.64 eV, against a gap of 0.69 eV without spin–orbit coupling.", "The sums count the calculated bands' states within 1.2 eV of the band edges, with BoltzTraP2's limit on the Fermi function's argument (fd._FD_XMAX) set to 60. For the second set, our script finds the mean squared velocity at each energy in bins of 0.005 meV, on up to eight randomly shifted k-meshes.", "BoltzTraP2 interpolated the bands from 378 k-points that symmetry leaves distinct, and misses further points near the edges by about 1 meV. The crystal's lattice planes lie up to 12.7 Å apart, so each k-point near a band edge was put on a line of 12 across the zone, at right angles to those planes. As a check, the sums were repeated with lines of half as many, and with a Fourier series that is smoother from one line to the next, each time with other random shifts. That changes the given tables of Seebeck coefficients and conductivities by 4% or less, with a coefficient's size taken as at least 86 μV/K and at most 500.", "The undoped values hang on the gap, and the coefficient above all on the assumption that electrons and holes have the same relaxation time. At 300 K the two sets disagree even in its sign, so the bands alone don't settle it. At 300 K they hold only for a perfect crystal, since a real one's defects can outnumber so few carriers."]}, "run_times": {"this_property": ["r²SCAN single point (24 atoms, 12 k-points): 23 s on 4 vCPUs (AMD EPYC).", "r²SCAN single point (24 atoms, 72 k-points): 17 s on 16 vCPUs (AMD EPYC).", "r²SCAN single point with band energies, 4 runs (24 atoms, 32 k-points): from 22 s (bands at 34 k-points) to 46 s (bands at 67 k-points) on 16 vCPUs (AMD EPYC), summing to 1.9 min.", "r²SCAN+SOC single point with band energies, 3 runs (24 atoms, 24 k-points): from 52 s (bands at 20 k-points) to 3.2 min (bands at 102 k-points) on 16 vCPUs (AMD EPYC), summing to 6.8 min.", "r²SCAN+SOC single point with band energies, 2 runs (24 atoms, 24 k-points): 2.0 min (bands at 104 k-points) and 3.1 min (bands at 103 k-points) on 16 vCPUs (Intel Xeon).", "BoltzTraP2, band interpolation and Boltzmann transport, 3 runs (24 atoms, 17 bands): from 7 s (318 irreducible k-points) to 8 s (378 irreducible k-points) on 4 vCPUs (AMD EPYC), summing to 22 s.", "Together these used 3.8 vCPU-hours."]}}